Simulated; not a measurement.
{"property": "hyperfine couplings of a paramagnetic defect, as ESR and ENDOR would see them", "host": "monoclinic ZrO₂", "formula": "ZrO2", "defect": "Sr on a site of Zr next to Ta on a site of Zr", "symbol": "Sr_Zr–Ta_Zr", "charge": 0, "spin_S": "1/2", "method": "Every coupling is calculated by DFT, and not measured, in the plane-wave PAW program VASP 6.6.1 (a patched build), with the tensors as in Szász, Hornos, Marsman and Gali (Phys. Rev. B 88, 075202). Each is under its method's name: the screened hybrid HSE06; DD-PBE0, an unscreened hybrid with a share of 1/ε∞ = 0.206 of exact exchange (with ε∞ from r²SCAN in our DFT code); the meta-GGA r²SCAN; or the GGA PBEsol. With less exact exchange a trapped carrier tends to spread further. The cell has 144 sites, on r²SCAN's lattice from our DFT code, with the Γ point alone, a cutoff of 400 eV and the PAW files O, Sr_sv_GW, Ta_sv_GW and Zr_sv_GW. The starting structure and the spin came from an earlier search over sites, shapes and spins, in r²SCAN and HSE06 in our DFT code. HSE06 relaxed it at that spin, aiming at forces under 0.05 eV/Å. Each method was then made self-consistent at that one structure and spin, from HSE06's orbitals. The contact term includes VASP's perturbative term for the core's polarisation at O, which VASP finds with a GGA's potential in every method. It leaves out the frozen core's polarisation at Sr, Ta and Zr. No quadrupole coupling is given for Ta, as the field gradient there depends too much on the PAW file or on spin–orbit coupling. The calculation is scalar-relativistic, with no spin–orbit coupling, and so has no g shift and no orbital term. It has no vibrations either. Nuclear spins, moments and abundances are from EasySpin's table, after Stone (IAEA INDC(NDS)-0658 and 0650).", "lab_check": "For nuclei other than transition-metal guests' own, the method passed its check against 73 measured couplings of 45 centres: HSE06's median error in a coupling's size was 7%, with 65 within 30%. DD-PBE0's was 7%, r²SCAN's 10% and PBEsol's 19%. HSE06's median error in 16 measured quadrupole couplings' sizes was 8%, and 58 of 71 centres had the point group of their source's model. Signs weren't checked, and many of the measured values were read from abstracts or from others' tables. Another 8 measured centres have no finished calculation.", "known_error": "In tests in HSE06 on a few centres, the largest coupling of the atom with the most spin changed by up to 7% in a cell twice as large (5 centres, in SiC, AlN, Si₃N₄ and HfO₂), by up to 3% with a higher cutoff and finer grids (9 centres), and by under 1% when relaxed further (10). In the first two of those tests, weaker couplings changed by up to 11% and 6%. All of those were at the Γ point. For five more centres in smaller cells of InGaZnO₄, In₂O₃ and ZnO, three of them at a mean-value point, the higher cutoff and finer grids changed none by over 4%. In narrower gaps the spin reaches further, and the errors are larger: for Se⁺ in Si, in PBEsol, 512 sites on a mesh changed the nearest Si's coupling by about 20%, and a weaker one by over a factor of two. Each PAW file was tested on a few small radicals or free ions, against all-electron X2C in PySCF in the same functional, with the coupling's operator by our own code. Each isotope below has VASP's error in a for the worst test with s-like spin, and for the worst with pure p or d spin, whose a comes from polarisation alone, where there was such a test. Those errors are percentages of the all-electron HSE06 value, and a positive one lies on the side away from zero. With p or d spin, much of r²SCAN's and PBEsol's difference from HSE06 in a is this error in the core's treatment, so b and the atoms' spins compare the functionals more fairly. The field gradients weren't tested in that way. Quadrupole couplings of B, Zn, Ga, Ge and In may be somewhat off. Searching 61 defects again, with three times the random moves, found a lower state at 7 of their 183 stable charges (4%).", "definitions": "Couplings are for H = S·A·I, with the state's whole spin S, and include the sign of the isotope's magnetic moment. The isotropic part a is the contact term. The axial part b is half of the dipolar principal value of largest size, so an axial tensor has a + 2b along its axis and a − b across it. At g = 2, 28.0 MHz splits a line by 1 mT. Vzz is the electric field gradient's principal value of largest size, and η is |Vxx − Vyy|/|Vzz|. In the methods other than HSE06, b and Vzz are from the principal values whose axes lie nearest to HSE06's. An atom's spin is the net spin, in electrons, of all the space that is nearer to it than to any other atom, so a vacancy's is shared among its neighbours. The parts by angular momentum are those within its PAW sphere, which misses much of a diffuse orbital and can take in some of a neighbour's. Places are in Å from the defect's middle. They and the axes are in the Cartesian frame of the primitive cell below. A small v is a vacancy.", "notes": ["In the search this charge was never the lowest, at any Fermi level in the gap, so it would be seen only out of equilibrium, as after light or irradiation.", "No a is given in r²SCAN for Ta. In the other methods it may be well off too, through the PAW file. ", "A small a of Zr is rough, and wasn't used in finding the point group. The couplings were calculated with VASP's fine grid doubled. "], "structure_in_HSE06": {"in_words": "One Ta lies on a 7-fold site of Zr, with 7 O at 1.86 to 2.26 Å. One Sr lies on a 7-fold site of Zr, with 7 O at 2.33 to 2.47 Å. Those two atoms are 3.99 Å apart.", "atoms_as_element_x_y_z_spin": ["Ta -1.41 -1.40 0.21 0.00", "Sr 1.41 1.40 -0.21 0.02", "O 0.15 -0.42 0.51 0.00", "O -0.29 -2.83 -0.49 0.00", "O -2.08 0.00 -1.16 0.00", "O -2.95 -2.44 1.13 0.00", "O -0.72 -2.02 2.08 0.00", "O -2.53 -2.42 -1.44 0.00", "O -2.48 0.18 1.41 0.00", "O 2.31 2.93 1.32 0.00", "O -0.73 2.37 -0.62 0.54", "O 0.68 0.59 -2.35 0.00", "O 2.73 2.98 -1.52 0.00", "O 2.66 0.15 1.51 0.00", "O 3.17 0.08 -1.33 0.00", "O -2.59 2.76 -1.49 0.43"]}, "spin_on_all_atoms_by_element": {"HSE06": {"O": 1.02, "Sr": 0.02, "Ta": 0.0, "Zr": -0.03}, "DD-PBE0": {"O": 1.01, "Sr": 0.02, "Ta": 0.0, "Zr": -0.03}, "r²SCAN": {"O": 1.01, "Sr": 0.02, "Ta": 0.0, "Zr": -0.03}, "PBEsol": {"O": 1.0, "Sr": 0.02, "Ta": 0.0, "Zr": -0.02}}, "isotopes": {"⁸⁷Sr": {"I": "9/2", "γ/2π_MHz/T": -1.851, "Q_barn": 0.305, "natural_abundance_percent": 7.0, "tests_on_radicals": {"with s-like spin": {"all_electron_a_in_HSE06_MHz": -405, "VASP's_error_percent": {"HSE06": -2, "r²SCAN": 24, "PBEsol": -1}}, "VASP's_error_in_b_in_HSE06_percent": 8}}, "¹⁸¹Ta": {"I": "7/2", "γ/2π_MHz/T": 5.163, "Q_barn": 3.17, "natural_abundance_percent": 99.988, "tests_on_radicals": {"with pure d spin": {"all_electron_a_in_HSE06_MHz": -978, "VASP's_error_percent": {"HSE06": 28, "r²SCAN": 41, "PBEsol": 19}}}}, "¹⁷O": {"I": "5/2", "γ/2π_MHz/T": -5.774, "Q_barn": -0.0256, "natural_abundance_percent": 0.038, "tests_on_radicals": {"with s-like spin": {"all_electron_a_in_HSE06_MHz": -275, "VASP's_error_percent": {"HSE06": 3, "r²SCAN": 15, "PBEsol": 6}}, "with pure p spin": {"all_electron_a_in_HSE06_MHz": -58.8, "VASP's_error_percent": {"HSE06": 5, "r²SCAN": 69, "PBEsol": 19}}, "VASP's_error_in_b_in_HSE06_percent": 2}}, "⁹¹Zr": {"I": "5/2", "γ/2π_MHz/T": -3.975, "Q_barn": -0.176, "natural_abundance_percent": 11.22, "tests_on_radicals": {"with pure d spin": {"all_electron_a_in_HSE06_MHz": 241, "VASP's_error_percent": {"HSE06": 16, "r²SCAN": 58}}, "with s-like spin": {"all_electron_a_in_HSE06_MHz": -255, "VASP's_error_percent": {"HSE06": -12, "r²SCAN": -9, "PBEsol": -10}}, "VASP's_error_in_b_in_HSE06_percent": 0}}}, "about_the_shells": "No symmetry was imposed on the runs. The approximate point group has those of the crystal's operations that keep the nearby atoms within 0.07 Å (0.2 Å in a flexible network, if its bonds match), and the main spins and their couplings within 15%, in HSE06 or on a mesh if one was run. Spins and tensors are averaged over it, since the supercell and its k-point often have less symmetry than the defect. Where they split like nuclei by more than that, the group found is too low. A shell is the nuclei of one element that lie about as far from the defect's middle and whose principal values match within about 5% of the largest, by symmetry or by chance. Its values are their mean, and its place, neighbours and axis are those of one of them. Only the defect's own atoms, those with the most spin and the most strongly coupled are given, and none that lies nearly as close to the defect's image in the next cell. The values are for one frozen structure, whose spin can be gathered on fewer atoms than ESR finds. A real centre that hops or tunnels between like distortions shows their average, and one on another of the host's sites may differ.", "approximate_point_group": "C1", "shells": [{"nucleus": "⁸⁷Sr", "count": 1, "role": "the defect's own", "place_Å": "1.41 1.40 -0.21", "from_the_nearest_atom_with_the_most_spin_Å": 2.38, "neighbours": "7 O at 2.33 to 2.47 Å", "spin_on_each_atom": {"HSE06": 0.017, "DD-PBE0": 0.017, "r²SCAN": 0.017, "PBEsol": 0.018}, "spin_in_its_sphere_in_HSE06": {"s": 0.007, "p": 0.009, "d": 0.009, "f": 0.002}, "isotropic_a_MHz": {"HSE06": -16.2, "DD-PBE0": -16.1, "r²SCAN": -21.3, "PBEsol": -13.3}, "axial_b_MHz": {"HSE06": -5.1, "DD-PBE0": -5.13, "r²SCAN": -5.34, "PBEsol": -5.47}, "principal_values_in_HSE06_MHz": [-26.4, -11.1, -11.1], "axis_of_b_in_HSE06": "0.86 -0.49 0.12", "quadrupole_coupling_eQVzz/h_MHz": {"HSE06": 64.5, "DD-PBE0": 64.2, "r²SCAN": 65.0, "PBEsol": 61.8}, "η_in_HSE06": 0.99}, {"nucleus": "¹⁸¹Ta", "count": 1, "role": "the defect's own", "place_Å": "-1.41 -1.40 0.21", "from_the_nearest_atom_with_the_most_spin_Å": 3.92, "neighbours": "7 O at 1.86 to 2.26 Å", "spin_on_each_atom": {"HSE06": 0.0, "DD-PBE0": 0.0, "r²SCAN": 0.0, "PBEsol": 0.0}, "isotropic_a_MHz": {"HSE06": -0.38, "DD-PBE0": -0.36, "PBEsol": -0.73}, "axial_b_MHz": {"HSE06": 0.11, "DD-PBE0": 0.11, "r²SCAN": 0.1, "PBEsol": 0.09}, "principal_values_in_HSE06_MHz": [-0.51, -0.47, -0.16], "axis_of_b_in_HSE06": "0.11 0.97 -0.24"}, {"nucleus": "¹⁷O", "count": 1, "role": "the one with the most spin in HSE06", "place_Å": "-0.73 2.37 -0.62", "neighbours": "2 Zr at 2.04 to 2.10 Å, 1 O at 2.09 Å and 1 Sr at 2.38 Å", "spin_on_each_atom": {"HSE06": 0.543, "DD-PBE0": 0.535, "r²SCAN": 0.517, "PBEsol": 0.475}, "spin_in_its_sphere_in_HSE06": {"s": 0.011, "p": 0.467}, "isotropic_a_MHz": {"HSE06": -55.9, "DD-PBE0": -51.7, "r²SCAN": -82.8, "PBEsol": -38.2}, "core's_part_of_a_in_HSE06_MHz": 76.2, "axial_b_MHz": {"HSE06": -88.2, "DD-PBE0": -86.7, "r²SCAN": -84.2, "PBEsol": -74.5}, "principal_values_in_HSE06_MHz": [-232, 33.1, 31.4], "axis_of_b_in_HSE06": "0.91 -0.17 0.38", "quadrupole_coupling_eQVzz/h_MHz": {"HSE06": -8.8, "DD-PBE0": -8.6, "r²SCAN": -8.06, "PBEsol": -7.05}, "η_in_HSE06": 0.27}, {"nucleus": "¹⁷O", "count": 1, "place_Å": "-2.59 2.76 -1.49", "from_the_nearest_atom_with_the_most_spin_Å": 2.09, "neighbours": "1 O at 2.09 Å and 4 Zr at 2.22 to 2.47 Å", "spin_on_each_atom": {"HSE06": 0.431, "DD-PBE0": 0.43, "r²SCAN": 0.424, "PBEsol": 0.407}, "spin_in_its_sphere_in_HSE06": {"s": 0.012, "p": 0.369}, "isotropic_a_MHz": {"HSE06": -79.4, "DD-PBE0": -75.0, "r²SCAN": -98.0, "PBEsol": -58.5}, "core's_part_of_a_in_HSE06_MHz": 60.3, "axial_b_MHz": {"HSE06": -70.0, "DD-PBE0": -69.8, "r²SCAN": -68.8, "PBEsol": -63.6}, "principal_values_in_HSE06_MHz": [-220, -9.97, -8.86], "axis_of_b_in_HSE06": "0.89 -0.06 0.45", "quadrupole_coupling_eQVzz/h_MHz": {"HSE06": -6.52, "DD-PBE0": -6.51, "r²SCAN": -6.32, "PBEsol": -5.84}, "η_in_HSE06": 0.02}, {"nucleus": "⁹¹Zr", "count": 1, "place_Å": "-0.96 1.67 -2.59", "from_the_nearest_atom_with_the_most_spin_Å": 2.1, "neighbours": "7 O at 1.98 to 2.47 Å", "spin_on_each_atom": {"HSE06": -0.015, "DD-PBE0": -0.014, "r²SCAN": -0.013, "PBEsol": -0.01}, "spin_in_its_sphere_in_HSE06": {"s": -0.002, "d": -0.011}, "isotropic_a_MHz": {"HSE06": 16.0, "DD-PBE0": 13.9, "r²SCAN": 12.2, "PBEsol": 10.0}, "axial_b_MHz": {"HSE06": -0.93, "DD-PBE0": -0.95, "r²SCAN": -1.02, "PBEsol": -1.25}, "principal_values_in_HSE06_MHz": [17.6, 16.2, 14.1], "axis_of_b_in_HSE06": "0.60 -0.21 0.77", "quadrupole_coupling_eQVzz/h_MHz": {"HSE06": -52.3, "DD-PBE0": -52.2, "r²SCAN": -51.8, "PBEsol": -51.4}, "η_in_HSE06": 0.11}, {"nucleus": "⁹¹Zr", "count": 1, "place_Å": "-1.47 4.03 0.31", "from_the_nearest_atom_with_the_most_spin_Å": 2.04, "neighbours": "7 O at 2.03 to 2.47 Å", "spin_on_each_atom": {"HSE06": -0.018, "DD-PBE0": -0.016, "r²SCAN": -0.016, "PBEsol": -0.012}, "spin_in_its_sphere_in_HSE06": {"s": -0.003, "p": -0.001, "d": -0.013}, "isotropic_a_MHz": {"HSE06": 14.8, "DD-PBE0": 13.6, "r²SCAN": 12.3, "PBEsol": 9.84}, "axial_b_MHz": {"HSE06": 0.79, "DD-PBE0": 0.75, "r²SCAN": 0.7, "PBEsol": 0.59}, "principal_values_in_HSE06_MHz": [16.4, 14.6, 13.4], "quadrupole_coupling_eQVzz/h_MHz": {"HSE06": 29.8, "DD-PBE0": 29.8, "r²SCAN": 30.0, "PBEsol": 29.4}, "η_in_HSE06": 0.44}, {"nucleus": "⁹¹Zr", "count": 1, "place_Å": "-3.23 4.36 -2.88", "from_the_nearest_atom_with_the_most_spin_Å": 3.91, "neighbours": "7 O at 2.04 to 2.31 Å", "spin_on_each_atom": {"HSE06": 0.006, "DD-PBE0": 0.006, "r²SCAN": 0.006, "PBEsol": 0.008}, "spin_in_its_sphere_in_HSE06": {"s": 0.001, "p": 0.002, "d": 0.002}, "isotropic_a_MHz": {"HSE06": -7.25, "DD-PBE0": -7.4, "r²SCAN": -5.99, "PBEsol": -4.47}, "axial_b_MHz": {"HSE06": -3.49, "DD-PBE0": -3.58, "r²SCAN": -3.74, "PBEsol": -4.05}, "principal_values_in_HSE06_MHz": [-14.2, -3.81, -3.71], "axis_of_b_in_HSE06": "0.04 -0.70 0.71", "quadrupole_coupling_eQVzz/h_MHz": {"HSE06": 23.3, "DD-PBE0": 23.3, "r²SCAN": 23.0, "PBEsol": 22.9}, "η_in_HSE06": 0.99}, {"nucleus": "⁹¹Zr", "count": 1, "place_Å": "-3.62 1.24 -0.20", "from_the_nearest_atom_with_the_most_spin_Å": 3.13, "neighbours": "7 O at 2.04 to 2.24 Å", "spin_on_each_atom": {"HSE06": -0.005, "DD-PBE0": -0.004, "r²SCAN": -0.004, "PBEsol": -0.003}, "spin_in_its_sphere_in_HSE06": {"s": -0.001, "d": -0.003}, "isotropic_a_MHz": {"HSE06": 4.33, "DD-PBE0": 4.17, "r²SCAN": 4.41, "PBEsol": 4.43}, "axial_b_MHz": {"HSE06": 0.18, "DD-PBE0": 0.16, "r²SCAN": 0.23, "PBEsol": 0.15}, "principal_values_in_HSE06_MHz": [4.69, 4.16, 4.13], "axis_of_b_in_HSE06": "0.54 0.67 -0.51", "quadrupole_coupling_eQVzz/h_MHz": {"HSE06": -24.0, "DD-PBE0": -23.9, "r²SCAN": -23.8, "PBEsol": -23.3}, "η_in_HSE06": 0.23}], "agreement_between_methods": {"about": "Each is against HSE06. The overlap is 1 − Σ|s − s′|/Σ(|s| + |s′|) over all atoms, and is 1 where their spins are the same. The counts and the mean are over the shells above that have a principal value of 5 MHz or more in HSE06, and the mean is of the changes' sizes, in the principal value whose axis lies nearest to that of HSE06's largest. DD-PBE0 has nearly HSE06's share of exact exchange in this host, so their agreement is little test.", "DD-PBE0": {"overlap_of_the_atoms'_spins": 0.99, "shells_with_the_same_sign_of_a": "6 of 6", "same_strongest_shell": true, "mean_change_in_the_largest_principal_value_percent": 5}, "r²SCAN": {"overlap_of_the_atoms'_spins": 0.97, "shells_with_the_same_sign_of_a": "6 of 6", "same_strongest_shell": true, "mean_change_in_the_largest_principal_value_percent": 13}, "PBEsol": {"overlap_of_the_atoms'_spins": 0.91, "shells_with_the_same_sign_of_a": "6 of 6", "same_strongest_shell": true, "mean_change_in_the_largest_principal_value_percent": 20}}, "host_crystal": {"space_group": "P2_1/c", "primitive_cell_Å": ["5.1534 0.0000 -0.0098", "0.0000 5.2249 0.0000", "-0.8617 0.0000 5.2606"], "supercell_matrix": [[-1, -2, -1], [1, -2, 1], [-2, 1, 1]], "nearest_image_Å": 12.5}, "run_times": ["a rough start in PBEsol or PBEsol+U, an HSE06 relaxation, and the couplings in HSE06 and then in the three other methods, in VASP (144 atoms): 8,890 s on 16 vCPUs (AMD EPYC)."]}